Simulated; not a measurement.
{"formula": "LaYPd4In2", "space_group": "P-6m2", "property": "electric field gradients and quadrupole couplings", "method": {"name": "r²SCAN", "program": "our DFT code", "known_error": "In our tests on 74 crystals, 83 quadrupole couplings of various elements lay typically 10% from the measured ones, and within 25% four times in five, though small ones can be far off."}, "notes": ["The gradients are for atoms at rest. Vzz is the tensor's principal value of largest size. A coupling is the size of eQVzz/h, for the isotope's tabulated quadrupole moment Q (Stone, IAEA, INDC(NDS)-0833, 2021). A site's number counts its element's sites in the structure's order.", "Spin–orbit coupling is left out, which can move the gradients at and beside In. In our tests it moved some heavy elements' by next to nothing, and Bi's in Bi₂Se₃ by over half."], "caution": "Some of these results are doubtful; see the notes after them.", "structure": {"cell": {"a": 4.621, "c": 9.134}, "sites": [["La", "1a", 0, 0, 0], ["Y", "1d", "1/3", "2/3", 0.5], ["Pd", "2g", 0, 0, 0.339], ["Pd", "2h", "1/3", "2/3", 0.1779], ["In", "2i", "2/3", "1/3", 0.2625]], "relaxed_in": "r²SCAN", "starting_structure": "a calculated one from the Open Quantum Materials Database"}, "values": {"sites": {"La": {"Vzz_1e21_V_per_m2": -9.04, "asymmetry": 0.0, "isotope": "139La", "quadrupole_coupling_size_MHz": 45.0, "highest_NQR_line_MHz": 9.65}, "Y": {"Vzz_1e21_V_per_m2": -4.48, "asymmetry": 0.0}, "Pd1": {"Vzz_1e21_V_per_m2": 0.28, "asymmetry": 0.0, "isotope": "105Pd", "quadrupole_coupling_size_MHz": 4.41, "highest_NQR_line_MHz": 1.32}, "Pd2": {"Vzz_1e21_V_per_m2": 3.99, "asymmetry": 0.0, "isotope": "105Pd", "quadrupole_coupling_size_MHz": 63.7, "highest_NQR_line_MHz": 19.1}, "In": {"Vzz_1e21_V_per_m2": 18.1, "asymmetry": 0.0, "Vzz_axis": "along c", "isotope": "115In", "quadrupole_coupling_size_MHz": 337, "highest_NQR_line_MHz": 56.2}}}, "ground_state": {"method": "r²SCAN", "program": "our DFT code", "energy_above_hull_meV_per_atom": 3, "magnetic_order": "none"}, "notes_on_the_results": {"notes": ["By Löwdin's projections, In's p orbital along the axis of Vzz holds 0.63 electrons, and the two across it 0.81 each on average. These counts move charge from anions to cations, so they compare only between sites with like neighbours, and to about 0.03 electron. In our tests an imbalance of under 0.2 electron followed the gradient poorly.", "The gradient at Pd1 and Pd2 is what is left of large parts that cancel. In our repeats of gradients over 0.3 × 10²¹ V/m² that passed our other checks, our DFT code's and VASP's sizes differed by over a quarter at 3 of 36 sites of Pd and 12 of 55 of Pt.", "At La, Y, Pd1 and Pd2, a coarser mesh of k-points may change the gradient by up to a quarter, or by 0.04 × 10²¹ V/m² where it is small."]}, "run_times": {"this_property": ["Our DFT code, r²SCAN single point with electric field gradients (8 atoms, 2,700 k-points): 22 s on 16 vCPUs (AMD EPYC).", "Our DFT code, r²SCAN single point with electric field gradients (8 atoms, 1,372 k-points): 46 s on 4 vCPUs (AMD EPYC).", "Our DFT code, r²SCAN single point (8 atoms, 726 k-points): 37 s on 4 vCPUs (AMD EPYC).", "Together these used 11 vCPU-minutes."]}}